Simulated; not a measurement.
{"material": "amorphous SiO₂/largely crystalline HfO₂ with an oxide layer of Gd, at 10.9×10¹⁴ cations/cm²", "family": "thinner and thicker dipole layers between amorphous silica and largely crystalline hafnia", "design": {"dopant": "Gd", "codopant": null, "share": 50, "cations": 12}, "added_cations_1e14_per_cm2": {"Gd": 10.88}, "method": "Learned potentials made this structure. NEP89 quenched the two films, and PET-MAD relaxed them, and then, with every mass set to 25 u, melted the middle of the stack at 5000 K, held it at 3200 K for 4.5 ps, cooled it to 1400 K in 9 ps and then to 100 K, and relaxed it. r²SCAN in VASP at 420 eV (PAW, Γ point, dipole correction) then relaxed it for up to 12 steps, towards 0.12 eV/Å. Atoms tagged 0 stayed where the potentials put them, and those tagged 2 moved as one body. A threshold shift is the vacuum step of a blank, which is the same stack with a layer of HfO₂, less this stack's. The learned potential is poor for open 4f shells, so it melted Y in place of Gd, and only the DFT relaxation tells the two apart. There Gd is trivalent, with its 4f electrons held in the core, so their levels are left out of the gap. Our DFT code has no PAW file of Eu, Gd or Yb with 4f in the core, so VASP calculated these cells. The undoped ones are our DFT code's. The blank's layer has as many cations as this one. What HSE06 adds to the blank is taken from a blank with eight. No cell was tested for whether bonds still join the silica to the hafnia.", "check_against_measurements": "At this dose the method failed its check. With La, Al and Y, mean shifts from the blank were 0.37 V off, where predicting no shift gives 0.29, though the three came out in the measured order. From the stack with no layer, which wasn't the check's zero, they were 0.20 V off. The measured values were interpolated or scaled from other doses, and the other elements and quantities are unchecked at this one. Measured with Gd alone, in other stacks: about −0.35 V from a cap of unknown dose, though +0.11 V without the gate's silicon overlayer (Caraveo-Frescas et al., Applied Physics Letters, 2012).", "limits": "There is no silicon channel, gate metal or fixed charge, and the layer was put at the interface by hand. The potentials have no explicit long-range electrostatics. PET-MAD's energies favour large dipoles more than r²SCAN's do, so it probably exaggerates differences between layers. The slab's free faces can set its gap. The melt's height is fixed by an assumed volume for each oxide, which the added thickness mostly repeats.", "note": "This is one small glass. Its step scatters from glass to glass by 0.6 to 1.2 V, depending on the layer, so only the mean of many is a prediction. A state's shares are of its weight inside VASP's PAW spheres, and another division would give other shares.", "zero_of_the_shifts": "The blank only adds HfO₂ to HfO₂, which should shift nothing, yet its vacuum step lies 0.41 ± 0.05 V from that of the stack with no layer, for an unknown cause. So the zero of these shifts is unsure by about that much, and those from the blank were mostly more negative than the measured ones.", "threshold_shift_of_all_cells_V": {"mean": -0.701, "standard_error": 0.078, "cells": 128, "mean_from_the_stack_with_no_layer": -0.291}, "r2SCAN": {"vacuum_step_hafnia_less_silica_eV": -1.639, "slab_gap_eV": 3.732, "highest_filled_state_shares": {"Si": 0.0, "O": 0.88, "Hf": 0.03, "Gd": 0.09}, "lowest_empty_state_shares": {"Si": 0.0, "O": 0.14, "Hf": 0.84, "Gd": 0.01}, "threshold_shift_V": -0.274, "largest_force_left_eV_per_angstrom": 0.143, "dopants": {"Gd": {"effective_coordination_number": 5.43, "oxygen_bond_angstrom": 2.295, "share_of_its_oxygens_on_Si": 0.41, "share_of_its_oxygens_on_Hf": 0.59}}, "Si_O_Si_bridges": 41, "oxygens_on_one_Si": 14, "O_O_bonds": 0}, "structure_from_the_learned_potentials": {"cell_angstrom": [10.5, 10.5, 31.0], "elements": "Si O Si O O O O O O Si O O O O Si Si O Si O Si O O O O Si O Si Si O O Si O O Si Si Si O O O Si O Si O O O Si Si Si Si O O O O O O O O O O O Si Si O O Si O O Si O O O O O O O Hf Hf O O Hf O O O Hf O O Hf O Hf O O Hf O Hf O O Hf Hf O O Hf O O Hf O O O O Hf Hf Hf O O O O O Hf O Hf O O O O O O O O Hf Hf O O O Hf Hf Hf O O O O O O Hf Hf O O Gd O O O O Gd Gd O Gd Gd O O O O O O O Gd Gd Gd Gd O Gd O O O O Gd Gd", "tags": "000101000011010100011110011110011111011001010010000110010001110111100011112121111121212121212111112212112121222211122122222112111221221212221222111111111111111111111111111111", "positions_angstrom": [[9.522, 5.212, 6.623], [1.116, 10.161, 7.833], [8.882, 2.516, 6.616], [2.003, 9.225, 11.746], [2.77, 6.05, 5.79], [3.487, 2.634, 16.948], [8.828, 3.955, 5.839], [6.67, 3.954, 9.189], [2.35, 8.626, 5.908], [1.227, 9.735, 6.243], [8.721, 8.724, 18.508], [6.92, 8.908, 11.907], [7.623, 1.512, 6.349], [4.241, 8.283, 10.259], [9.323, 7.994, 6.562], [3.461, 4.478, 9.321], [2.025, 3.406, 5.528], [4.542, 7.228, 9.073], [2.175, 1.933, 7.578], [1.721, 3.938, 11.664], [8.447, 0.909, 10.835], [0.082, 1.192, 9.43], [2.113, 4.454, 10.223], [5.944, 7.46, 8.254], [6.15, 8.318, 6.875], [2.73, 2.924, 12.492], [7.922, 7.621, 12.052], [9.79, 7.762, 9.748], [2.513, 0.869, 10.054], [8.635, 5.38, 7.99], [1.447, 2.0, 6.121], [6.811, 0.704, 13.034], [6.169, 2.194, 11.069], [5.987, 9.794, 12.885], [9.323, 3.96, 11.946], [2.695, 4.01, 13.839], [1.71, 0.561, 5.4], [4.246, 3.132, 9.652], [8.308, 2.831, 12.534], [3.375, 7.465, 6.358], [9.518, 6.581, 5.78], [7.442, 1.64, 11.873], [7.717, 8.217, 6.455], [4.405, 5.737, 9.673], [3.365, 7.484, 7.984], [2.111, 4.739, 6.504], [3.561, 8.74, 11.672], [8.258, 4.146, 8.965], [6.875, 0.624, 7.515], [3.033, 4.495, 7.799], [9.944, 7.774, 8.068], [5.811, 1.576, 16.064], [9.28, 8.076, 12.88], [5.924, 9.937, 6.967], [8.842, 2.826, 8.214], [9.818, 9.377, 10.098], [4.935, 7.755, 5.903], [0.576, 4.932, 7.002], [10.242, 9.147, 5.874], [0.474, 7.038, 10.53], [9.211, 0.266, 9.548], [5.768, 2.678, 9.597], [5.98, 1.523, 8.507], [8.373, 7.261, 10.502], [2.924, 2.481, 18.41], [8.912, 4.32, 10.421], [4.516, 9.967, 12.205], [1.67, 0.915, 8.731], [10.326, 1.927, 6.244], [8.086, 10.448, 8.36], [7.031, 6.615, 13.018], [3.478, 7.454, 12.672], [1.264, 9.51, 18.036], [5.355, 8.627, 21.116], [1.522, 4.679, 25.595], [2.03, 8.356, 16.499], [8.527, 6.124, 24.065], [0.416, 3.814, 20.3], [8.611, 1.016, 21.983], [10.081, 7.557, 21.471], [1.854, 5.112, 12.829], [8.225, 8.632, 21.322], [6.77, 2.289, 23.589], [10.189, 2.376, 21.413], [1.515, 2.236, 25.532], [4.992, 1.068, 21.865], [3.27, 3.532, 25.171], [1.602, 6.658, 21.728], [6.772, 3.538, 25.176], [1.511, 1.427, 21.642], [5.025, 9.93, 25.592], [9.494, 6.956, 17.856], [10.269, 7.531, 23.574], [3.494, 7.602, 21.363], [9.502, 5.159, 12.964], [8.117, 10.457, 15.701], [7.856, 1.862, 16.111], [4.901, 10.186, 19.966], [6.775, 10.258, 23.778], [8.528, 9.936, 25.589], [8.678, 10.006, 19.96], [3.275, 5.002, 23.78], [3.553, 1.271, 19.426], [6.786, 7.147, 21.43], [10.271, 10.258, 23.768], [6.828, 0.483, 20.017], [3.27, 2.281, 23.584], [0.475, 0.434, 13.931], [5.025, 0.873, 24.069], [10.275, 8.785, 25.158], [1.522, 0.87, 24.057], [10.264, 2.285, 23.578], [6.134, 6.052, 15.841], [5.705, 9.091, 14.323], [8.531, 6.22, 22.009], [8.523, 2.243, 25.541], [5.025, 6.121, 24.068], [8.306, 3.223, 20.6], [3.276, 8.784, 25.162], [6.785, 7.537, 23.583], [3.278, 7.53, 23.579], [3.277, 10.254, 23.771], [5.019, 4.682, 25.6], [9.982, 1.129, 19.728], [5.163, 9.267, 18.241], [1.524, 7.488, 25.527], [0.116, 9.36, 20.697], [6.998, 4.287, 19.171], [6.857, 1.998, 21.431], [8.534, 7.493, 25.54], [6.774, 5.009, 23.786], [6.744, 6.327, 19.608], [8.523, 0.877, 24.063], [1.524, 6.116, 24.061], [1.436, 0.057, 19.656], [5.018, 2.239, 25.545], [5.68, 3.419, 20.64], [5.03, 7.489, 25.538], [8.524, 4.687, 25.596], [10.274, 5.003, 23.775], [4.978, 6.266, 21.995], [6.78, 8.786, 25.168], [10.27, 3.533, 25.167], [1.526, 9.93, 25.582], [0.296, 3.166, 11.717], [1.198, 0.746, 11.864], [1.01, 6.722, 17.55], [9.872, 2.176, 16.427], [1.422, 1.841, 18.253], [2.974, 9.456, 20.569], [5.284, 3.739, 16.033], [8.108, 5.609, 14.745], [2.843, 10.204, 15.964], [4.989, 10.138, 16.175], [1.613, 5.632, 19.514], [1.776, 3.36, 14.922], [7.394, 3.596, 15.201], [7.643, 2.617, 18.019], [2.934, 3.754, 19.415], [8.736, 5.07, 18.097], [5.44, 4.624, 18.016], [9.028, 7.235, 15.924], [4.949, 6.906, 14.267], [5.189, 6.835, 17.937], [1.019, 7.296, 12.608], [9.812, 3.028, 18.385], [10.185, 6.609, 19.808], [1.378, 1.454, 15.788], [3.502, 6.784, 19.557], [1.028, 8.132, 14.835], [4.075, 4.668, 14.311], [3.865, 7.59, 16.252], [9.546, 9.242, 14.731], [3.562, 2.687, 21.323]]}, "structure_after_r2SCAN": {"cell_angstrom": [10.5, 10.5, 31.0], "elements": "Si O Si O O O O O O Si O O O O Si Si O Si O Si O O O O Si O Si Si O O Si O O Si Si Si O O O Si O Si O O O Si Si Si Si O O O O O O O O O O O Si Si O O Si O O Si O O O O O O O Hf Hf O O Hf O O O Hf O O Hf O Hf O O Hf O Hf O O Hf Hf O O Hf O O Hf O O O O Hf Hf Hf O O O O O Hf O Hf O O O O O O O O Hf Hf O O O Hf Hf Hf O O O O O O Hf Hf O O Gd O O O O Gd Gd O Gd Gd O O O O O O O Gd Gd Gd Gd O Gd O O O O Gd Gd", "tags": "000101000011010100011110011110011111011001010010000110010001110111100011112121111121212121212111112212112121222211122122222112111221221212221222111111111111111111111111111111", "positions_angstrom": [[9.522, 5.212, 6.623], [1.116, 10.161, 7.833], [8.882, 2.516, 6.616], [2.182, 9.124, 11.791], [2.77, 6.05, 5.79], [4.02, 2.415, 16.649], [8.828, 3.955, 5.839], [6.67, 3.954, 9.189], [2.35, 8.626, 5.908], [1.227, 9.735, 6.243], [9.567, 8.514, 18.279], [7.191, 8.834, 11.781], [7.623, 1.512, 6.349], [4.335, 8.322, 10.219], [9.323, 7.994, 6.562], [3.467, 4.461, 9.322], [2.025, 3.406, 5.528], [4.542, 7.228, 9.073], [2.175, 1.933, 7.578], [1.899, 3.718, 11.692], [8.567, 0.888, 10.841], [0.069, 1.217, 9.33], [2.15, 4.354, 10.259], [5.944, 7.46, 8.254], [6.15, 8.318, 6.875], [2.957, 2.751, 12.485], [8.19, 7.55, 12.006], [9.975, 7.762, 9.72], [2.464, 0.828, 10.08], [8.635, 5.38, 7.99], [1.447, 2.0, 6.121], [6.985, 0.632, 12.995], [6.261, 2.168, 11.061], [6.242, 9.678, 12.774], [9.528, 3.867, 11.844], [2.99, 3.838, 13.814], [1.71, 0.561, 5.4], [4.274, 3.124, 9.661], [8.42, 2.846, 12.482], [3.375, 7.465, 6.358], [9.518, 6.581, 5.78], [7.549, 1.636, 11.854], [7.717, 8.217, 6.455], [4.382, 5.742, 9.685], [3.365, 7.484, 7.984], [2.111, 4.739, 6.504], [3.737, 8.693, 11.684], [8.258, 4.146, 8.965], [6.875, 0.624, 7.515], [3.033, 4.495, 7.799], [9.944, 7.774, 8.068], [6.378, 1.457, 16.225], [9.532, 8.017, 12.865], [5.924, 9.937, 6.967], [8.842, 2.826, 8.214], [9.934, 9.403, 10.096], [4.935, 7.755, 5.903], [0.576, 4.932, 7.002], [10.242, 9.147, 5.874], [0.723, 7.094, 10.432], [9.242, 0.26, 9.495], [5.79, 2.667, 9.609], [5.98, 1.523, 8.507], [8.62, 7.178, 10.469], [3.647, 2.169, 18.163], [9.024, 4.253, 10.368], [4.749, 9.888, 12.176], [1.67, 0.915, 8.731], [10.326, 1.927, 6.244], [8.086, 10.448, 8.36], [7.361, 6.46, 12.9], [3.729, 7.34, 12.595], [2.076, 9.19, 17.935], [6.172, 8.356, 20.924], [2.358, 4.396, 25.351], [2.653, 8.155, 16.3], [9.363, 5.841, 23.821], [1.267, 3.524, 20.15], [9.422, 0.726, 21.767], [10.89, 7.281, 21.256], [2.095, 4.921, 12.841], [9.046, 8.344, 21.085], [7.606, 2.006, 23.345], [11.006, 2.092, 21.215], [2.351, 1.953, 25.288], [5.824, 0.794, 21.628], [4.107, 3.249, 24.928], [2.414, 6.396, 21.508], [7.608, 3.256, 24.932], [2.327, 1.108, 21.442], [5.861, 9.647, 25.348], [10.207, 6.659, 17.692], [11.105, 7.248, 23.33], [4.317, 7.335, 21.156], [9.868, 5.104, 12.78], [8.211, 10.153, 15.664], [8.388, 1.604, 16.089], [5.714, 9.921, 19.8], [7.611, 9.975, 23.534], [9.364, 9.653, 25.346], [9.502, 9.74, 19.765], [4.111, 4.72, 23.536], [4.383, 0.993, 19.151], [7.608, 6.89, 21.205], [11.108, 9.975, 23.524], [7.652, 0.191, 19.811], [4.106, 1.998, 23.34], [0.691, 0.236, 13.876], [5.861, 0.59, 23.826], [11.111, 8.502, 24.914], [2.359, 0.587, 23.813], [11.1, 2.002, 23.334], [6.62, 5.803, 15.63], [6.063, 8.855, 14.143], [9.343, 5.949, 21.786], [9.359, 1.96, 25.297], [5.861, 5.838, 23.824], [9.146, 2.947, 20.416], [4.112, 8.501, 24.918], [7.621, 7.254, 23.339], [4.114, 7.247, 23.335], [4.113, 9.971, 23.527], [5.855, 4.399, 25.356], [10.792, 0.842, 19.567], [5.935, 8.977, 18.098], [2.36, 7.205, 25.283], [0.924, 9.076, 20.515], [7.752, 4.041, 18.984], [7.696, 1.714, 21.193], [9.371, 7.21, 25.296], [7.61, 4.726, 23.542], [7.568, 6.092, 19.385], [9.359, 0.594, 23.819], [2.36, 5.833, 23.817], [2.246, -0.228, 19.519], [5.854, 1.956, 25.301], [6.509, 3.151, 20.444], [5.866, 7.206, 25.294], [9.36, 4.404, 25.352], [11.11, 4.72, 23.532], [5.809, 5.993, 21.764], [7.616, 8.503, 24.924], [11.106, 3.25, 24.924], [2.362, 9.647, 25.338], [0.445, 2.976, 11.701], [0.951, 0.402, 11.708], [1.666, 6.433, 17.297], [10.418, 1.524, 16.39], [2.164, 1.49, 18.092], [3.807, 9.19, 20.398], [5.813, 3.55, 15.846], [8.574, 5.414, 14.649], [3.496, 9.94, 15.756], [5.758, 9.932, 16.076], [2.391, 5.37, 19.262], [2.091, 3.229, 14.95], [8.016, 3.33, 15.164], [8.363, 2.346, 17.963], [3.713, 3.461, 19.138], [9.482, 4.772, 17.879], [6.206, 4.358, 17.848], [9.507, 6.992, 15.842], [5.32, 6.664, 14.063], [5.902, 6.603, 17.727], [1.272, 7.096, 12.572], [10.561, 2.729, 18.207], [10.935, 6.337, 19.599], [1.958, 1.139, 15.584], [4.287, 6.515, 19.369], [1.442, 7.991, 14.766], [4.423, 4.455, 14.178], [4.422, 7.287, 16.111], [9.881, 9.068, 14.81], [4.38, 2.453, 21.082]]}, "run_times": ["melt and quench of 2 cells with the learned potential PET-MAD, 64 runs (174 atoms): 2,160 to 6,438 s each on 4 vCPUs (AMD EPYC, Intel Xeon).", "r²SCAN relaxation in VASP, 128 runs (174 atoms): 1,332 to 7,507 s each on 16 vCPUs (AMD EPYC, Intel Xeon).", "HSE06 single point in VASP, 4 runs (174 atoms): 1,498 to 1,744 s each on 16 vCPUs (AMD EPYC)."]}